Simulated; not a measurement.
{"formula": "Zr4Nb3", "space_group": "P2_1/m", "property": "electric field gradients and quadrupole couplings", "method": {"name": "r²SCAN", "program": "dft", "known_error": "In our tests on 74 crystals, 83 quadrupole couplings of various elements lay typically 10% from the measured ones, and within 25% four times in five, though small ones can be far off."}, "notes": ["The gradients are for atoms at rest. Vzz is the tensor's principal value of largest size. A coupling is the size of eQVzz/h, for the isotope's tabulated quadrupole moment Q (Stone, IAEA, INDC(NDS)-0833, 2021). A site's number counts its element's sites in the structure's order."], "caution": "Some of these results are doubtful; see the notes after them.", "values": {"sites": {"Zr1": {"Vzz_1e21_V_per_m2": -9.01, "asymmetry": 0.19, "isotope": "91Zr", "quadrupole_coupling_size_MHz": 38.3, "highest_NQR_line_MHz": 11.4}, "Zr2": {"Vzz_1e21_V_per_m2": -2.85, "asymmetry": 0.84, "isotope": "91Zr", "quadrupole_coupling_size_MHz": 12.1, "highest_NQR_line_MHz": 3.3}, "Zr3": {"Vzz_1e21_V_per_m2": -4.73, "asymmetry": 0.69, "isotope": "91Zr", "quadrupole_coupling_size_MHz": 20.1, "highest_NQR_line_MHz": 5.6}, "Zr4": {"Vzz_1e21_V_per_m2": 4.39, "asymmetry": 0.53, "isotope": "91Zr", "quadrupole_coupling_size_MHz": 18.7, "highest_NQR_line_MHz": 5.34}, "Nb1": {"Vzz_1e21_V_per_m2": -2.18, "asymmetry": 0.65, "Vzz_axis": "along b", "isotope": "93Nb", "quadrupole_coupling_size_MHz": 16.9, "highest_NQR_line_MHz": 2.72}, "Nb2": {"Vzz_1e21_V_per_m2": 3.62, "asymmetry": 0.15, "Vzz_axis": "towards a neighbouring Zr", "isotope": "93Nb", "quadrupole_coupling_size_MHz": 28.0, "highest_NQR_line_MHz": 4.66}, "Nb3": {"Vzz_1e21_V_per_m2": 3.51, "asymmetry": 0.63, "Vzz_axis": "at 25° to its shortest bond (to Nb)", "isotope": "93Nb", "quadrupole_coupling_size_MHz": 27.1, "highest_NQR_line_MHz": 4.37}}}, "structure": {"cell": {"a": 7.544, "b": 4.812, "c": 8.6, "beta": 110.55}, "sites": [["Zr", "2e", 0.0801, 0.25, 0.0951], ["Zr", "2e", 0.3647, 0.25, 0.539], ["Zr", "2e", 0.8193, 0.25, 0.6882], ["Zr", "2e", 0.9156, 0.25, 0.3748], ["Nb", "2e", 0.2558, 0.25, 0.8428], ["Nb", "2e", 0.5008, 0.25, 0.2273], ["Nb", "2e", 0.6368, 0.25, 0.961]], "relaxed_in": "r²SCAN", "starting_structure": "a calculated one from the Open Quantum Materials Database"}, "ground_state": {"method": "r²SCAN", "program": "dft", "energy_above_hull_meV_per_atom": 107, "magnetic_order": "none"}, "notes_on_the_results": {"notes": ["By Löwdin's projections, Nb1's d orbitals hold 4.40 electrons, and dxy + dx²−y² − (dxz + dyz)/2 − dz² is +0.04, with z along the axis of Vzz; Nb2's d orbitals hold 4.36 electrons, and dxy + dx²−y² − (dxz + dyz)/2 − dz² is −0.06, with z along the axis of Vzz; Nb3's d orbitals hold 4.38 electrons, and dxy + dx²−y² − (dxz + dyz)/2 − dz² is −0.03, with z along the axis of Vzz. These counts move charge from anions to cations, so they compare only between sites with like neighbours, and to about 0.03 electron. A positive imbalance makes Vzz more positive, but uneven p orbitals, which aren't counted, often outweigh it.", "At Zr1, Zr2, Zr3 and Zr4, a coarser mesh of k-points may change the gradient by up to a quarter, or by 0.04 × 10²¹ V/m² where it is small.", "Where the asymmetry is near 1, Vzz's sign and axis say little."]}, "run_times": {"this_property": ["r²SCAN single point with electric field gradients, 2 runs (14 atoms): 18 s (300 k-points) and 28 s (672 k-points) on 16 vCPUs (AMD EPYC).", "r²SCAN single point (14 atoms, 300 k-points): 35 s on 16 vCPUs (Intel Xeon).", "Together these used 22 vCPU-minutes."]}}